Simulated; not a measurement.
{"formula": "Ba2GeSi", "space_group": "Amm2", "property": "plasma frequency and Fermi velocity", "method": {"name": "r²SCAN", "program": "The DFT code and BoltzTraP2 26.3.1", "known_error": "In our tests on 28 metals, its plasma frequencies missed the measured ones by 13% in the median and were mostly too high, most of all in the magnets Fe and FeSn, at 1.7 and 2.6 times the measured."}, "notes": ["BoltzTraP2 interpolated the bands from 5004 irreducible k-points. The sums over the Fermi surface are at 300 K, without spin–orbit coupling. The plasma frequency is Drude's, unscreened. All electrons are taken to have one mean free path λ, which isn't calculated. Correlations that make electrons heavier are left out."], "structure": {"cell": {"a": 4.228, "b": 5.076, "c": 12.057}, "sites": [["Ba", "2a", 0, 0, 0], ["Ba", "2b", 0.5, 0, 0.2759], ["Ge", "2a", 0, 0, 0.699], ["Si", "2b", 0.5, 0, 0.5773]], "relaxed_in": "r²SCAN", "starting_structure": "a calculated one from the Open Quantum Materials Database"}, "values": {"plasma_frequency_eV": 1.67, "rms_fermi_velocity_1e5_m_per_s": 3.74, "resistivity_times_mean_free_path_1e-16_ohm_m2": 76.4, "lowest_plasma_frequency_eV": 0.97, "highest_plasma_frequency_eV": 2.34, "resistivity_times_mean_free_path_along_best_axis_1e-16_ohm_m2": 44.0, "resistivity_times_mean_free_path_along_worst_axis_1e-16_ohm_m2": 172}, "ground_state": {"method": "r²SCAN", "program": "dft", "energy_above_hull_meV_per_atom": 7, "magnetic_order": "none"}, "notes_on_the_results": {"notes": ["The plasma frequency is 2.34 eV along a, 1.40 along b and 0.97 along c, with a root mean square of 1.67. On their own k-mesh, these sums have 0.25 states per eV and atom at the Fermi level.", "The resistivity times λ is 44.0 × 10⁻¹⁶ Ω m² along a, 93.2 along b and 172 along c, with a harmonic mean of 76.4."]}, "run_times": {"this_property": ["r²SCAN single point with band energies, 6 runs (4 atoms, 336 k-points): from 13 s (bands at 106 k-points) to 21 s (bands at 320 k-points) on 4 vCPUs (AMD EPYC), summing to 1.9 min.", "r²SCAN single point with band energies, 4 runs (4 atoms, 336 k-points): from 9 s (bands at 678 k-points) to 26 s (bands at 2,502 k-points) on 16 vCPUs (AMD EPYC), summing to 77 s.", "BoltzTraP2, band interpolation and Boltzmann transport, 4 runs (4 atoms, 3 bands): from 3 s (106 irreducible k-points) to 15 s (1,836 irreducible k-points) on 4 vCPUs (AMD EPYC), summing to 27 s.", "BoltzTraP2, band interpolation and Boltzmann transport (4 atoms, 3 bands, 5,004 irreducible k-points): 96 s on 32 vCPUs (AMD EPYC).", "Together these used 81 vCPU-minutes."]}}